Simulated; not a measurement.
{"formula": "CdPtF6", "space_group": "R-3", "property": "quasiparticle band gap", "method": {"name": "G₀W₀ from r²SCAN, without phonons or spin–orbit coupling, but for the values that name the coupling", "program": "dft", "known_error": "In our tests on nine compounds of Fe, Co, Ni, Ru or Pt without moments, whose gaps are under 3 eV, G₀W₀ from r²SCAN missed the measured gap by 0.25 eV on average, and was usually too wide."}, "notes": ["For the gap with spin–orbit coupling, each band edge is moved as the coupling moves it in r²SCAN.", "Excitons absorb light below this gap: in our calculations on halides by 0.1 eV in a network with a narrow gap, as in PbI₂, and by 0.5 to 2.3 eV where the gap is wide or the complexes are separate, as in NaCl, LiF and Cs₂TiBr₆.", "The DFT code gives the quasiparticle levels, and our own scripts extrapolate them in plane waves and k-points and interpolate them onto a denser mesh of k-points.", "Coordinates of k are in the reciprocal axes of the conventional cell."], "caution": "Some of these results are doubtful; see the notes after them.", "structure": {"cell": {"a": 5.105, "c": 14.668}, "sites": [["Cd", "3a", 0, 0, 0], ["Pt", "3b", 0, 0, 0.5], ["F", "18f", -0.0114, 0.3019, 0.578]], "relaxed_in": "r²SCAN", "starting_structure": "a measured one from the Crystallography Open Database"}, "values": {"band_gap_eV": 5.91, "gap_type": "direct, or nearly so", "valence_top_at": "zone-boundary point k = (0, 0.5, 1)", "conduction_bottom_at": "zone-boundary point k = (0, 0.5, 1)", "least_direct_gap_eV": 5.91, "numerical_error_eV": 0.08, "quasiparticle_weight_at_valence_top": 0.78, "quasiparticle_weight_at_conduction_bottom": 0.8, "gap_between_the_same_states_in_r²SCAN_eV": 2.83, "gap_between_the_same_states_with_bare_exchange_eV": 14.1, "band_gap_with_spin_orbit_eV": 5.7, "gap_type_with_spin_orbit": "indirect, but nearly direct", "valence_top_with_spin_orbit_at": "Γ", "least_direct_gap_with_spin_orbit_eV": 5.77}, "ground_state": {"method": "r²SCAN", "program": "dft", "energy_above_hull_meV_per_atom": 0, "band_gap_eV": 2.83, "band_gap_with_spin_orbit_eV": 2.65, "magnetic_order": "none"}, "notes_on_the_results": {"notes": ["Other k-points, in another valley or along a flat band, lie so near an edge in energy that whether the gap is direct is too close to tell. Taken at face value, the valence band is 0.02 eV lower at a point near k = (0.38, −0.25, 1) than at the zone-boundary point k = (0, 0.5, 1).", "On 64 k-points, with the screening and the empty bands cut off at 100 eV, G₀W₀'s gap is an unconverged 5.69 eV. Extrapolating the mesh, from 32 and 64 points, changes that by −0.01 eV. Extrapolating the basis, by runs with harder PAW files and cutoffs of up to 260 eV on a coarser mesh, and by a remainder that is fitted to higher cutoffs in small cells, changes it by +0.23 eV. The numerical error is about ±0.08 eV, mostly from the basis.", "G₀W₀ more than doubles r²SCAN's gap, so it depends more than usual on that start. In our tests on 14 such crystals, a start from HSE06 gave 0.1 to 1.3 eV more, with a median of 0.45."]}, "run_times": {"this_property": ["G₀W₀@r²SCAN quasiparticle energies with their ground state, 6 runs (8 atoms): from 6 s (4 k-points, 291 bands, 100 eV screening cutoff) to 27 s (4×4×4 k-mesh, 291 bands, 100 eV screening cutoff) on 4 vCPUs (Intel Xeon), summing to 93 s.", "r²SCAN single point with band energies (8 atoms, 98 k-points, bands at 8 k-points): 7 s on 4 vCPUs (Intel Xeon).", "r²SCAN+SOC single point with band energies (8 atoms, 98 k-points, with a search for the band edges over many further k-points): 4 s on 16 vCPUs (AMD EPYC).", "Together these used 7.7 vCPU-minutes."]}}